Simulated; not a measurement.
{"formula": "CsKNbSe2S", "space_group": "C2/m", "property": "spin–orbit splittings at the band edges", "method": {"name": "r²SCAN with spin–orbit coupling", "program": "dft", "known_error": "In our tests on 11 semiconductors with no atom heavier than tellurium, r²SCAN's split-off energies were typically 5% under the measured ones (in Carrier and Wei, arXiv:cond-mat/0403409), while its gaps are usually too narrow, and its spin splittings have had only one test against measurement (Sakano et al., arXiv:1205.3005)."}, "notes": ["The bands, and so the gap, were made self-consistent with spin–orbit coupling, with no atom moved.", "The crystal has an inversion, which with time reversal keeps every level twofold, so no band's spins are split.", "Coordinates of k are in the reciprocal axes of the conventional cell."], "caution": "The crystal's structure or ground state is in some doubt; see the notes after the results.", "values": {"r²SCAN_gap_without_the_coupling_eV": 1.06, "r²SCAN_gap_with_the_coupling_eV": 1.06, "valence_top_at": "zone-boundary point k = (0.5, 0.5, −0.5)", "conduction_bottom_at": "Γ", "valence_spin_splitting_meV": 0, "valence_spin_splitting_coefficient_α_eV_Å": 0, "conduction_spin_splitting_meV": 0, "conduction_spin_splitting_coefficient_α_eV_Å": 0}, "structure": {"cell": {"a": 14.17, "b": 7.22, "c": 10.293, "beta": 129.25}, "sites": [["Cs", "4i", 0.2121, 0, 0.8268], ["K", "4i", 0.4181, 0, 0.6531], ["Nb", "4i", 0.1124, 0, 0.1733], ["Se", "4i", 0.1139, 0, 0.4075], ["Se", "4i", 0.3134, 0, 0.2539], ["S", "4g", 0, 0.2595, 0]], "relaxed_in": "r²SCAN+rVV10", "starting_structure": "a calculated one from the Open Quantum Materials Database"}, "ground_state": {"method": "r²SCAN+rVV10", "program": "dft", "energy_above_hull_meV_per_atom": 44, "magnetic_order": "none"}, "notes_on_the_results": {"notes": ["Without the coupling, neither edge is a threefold level that lies clear of the other bands, so no split-off energy is given.", "The remaining notes are on the crystal's structure and ground state.", "The crystal's relaxation began in space group P-1 with 12 atoms in the primitive cell, and ended within 0.03 Å of the higher symmetry of space group C2/m.", "At its size, the gap in r²SCAN+rVV10 is typically 20 to 40% too narrow, by our tests, and can be under half the real one."]}, "run_times": {"this_property": ["r²SCAN single point (12 atoms, 36 k-points): 39 s on 4 vCPUs (Intel Xeon).", "r²SCAN single point (12 atoms, 100 k-points): 15 s on 16 vCPUs (Intel Xeon).", "r²SCAN single point with band energies, 3 runs (12 atoms, 36 k-points): from 11 s (bands at 30 k-points) to 18 s (bands at 120 k-points) on 16 vCPUs (Intel Xeon), summing to 45 s.", "r²SCAN+SOC single point with band energies (12 atoms, 36 k-points, with a search for the band edges over many further k-points): 25 s on 16 vCPUs (Intel Xeon).", "Together these used 25 vCPU-minutes."]}}